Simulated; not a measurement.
{"formula": "CaO", "space_group": "Fm-3m", "property": "Raman spectrum", "method": {"name": "harmonic modes at Γ, from force constants and Born charges by perturbation theory in r²SCAN", "program": "The DFT code, with our own scripts for the modes and their symmetries", "known_error": "In our tests on 40 insulators, half of 110 measured Raman lines were met within 1.4%, and nine in ten within 7%."}, "notes": ["The remaining notes are on the crystal's structure and ground state.", "The gap in r²SCAN is typically 20 to 30% too narrow, by our tests."], "values": {"lines_allowed_by_symmetry": 0, "strongest_line_cm-1": null, "strongest_line_percent_of_area": null, "strongest_line_efficiency_1e-9_per_cm_per_sr": 0, "total_efficiency_1e-9_per_cm_per_sr": 0, "lines": [], "optical_modes_by_where_symmetry_allows_them": {"infrared": "T1u"}, "mean_electronic_permittivity": 3.52}, "measured": ["The measured highest infrared-active phonon that isn't an LO mode is 295 cm⁻¹, by infrared spectroscopy (quoted on the web site homepages.ucl.ac.uk).", "Another published value of the highest zone-centre phonon that isn't an LO mode is 311 cm⁻¹ (quoted by Rakesh Roshan et al., arXiv:2110.13857, 2021).", "A measured frequency includes anharmonicity, which a harmonic one leaves out, and a mode that the measurement doesn't see can lie higher.", "Measured: electronic permittivity 3.33 (rocksalt).", "Measured: electronic permittivity 3.4 (from n squared).", "Measured: electronic permittivity 3.28 (square of refractive index, labelled sodium D line)."], "structure": {"cell": {"a": 4.795}, "sites": [["Ca", "4a", 0, 0, 0], ["O", "4b", 0.5, 0.5, 0.5]], "relaxed_in": "r²SCAN", "starting_structure": "a measured one from the Crystallography Open Database"}, "ground_state": {"method": "r²SCAN", "program": "dft", "energy_above_hull_meV_per_atom": 0, "magnetic_order": "none"}, "notes_on_the_results": {"notes": ["There is no first-order Raman line. Weaker scattering by pairs of phonons isn't calculated.", "A separate calculation of its harmonic spectrum, by frozen waves, found no imaginary mode at its own wavevectors."]}, "run_times": {"this_property": ["r²SCAN DFPT Γ-point phonons, permittivity and Born charges with their ground state (2 atoms, 7×7×7 k-mesh, 8×8×8 k-mesh for the field's response in a reduced basis): 13 s on 4 vCPUs (Intel Xeon)."]}}